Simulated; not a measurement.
{"formula": "CaSi2", "space_group": "R-3m", "property": "Seebeck coefficient against doping and temperature", "of": {"carriers": "electrons"}, "method": {"name": "Boltzmann equation at a constant relaxation time, on r²SCAN's bands with spin–orbit coupling", "program": "The DFT code and BoltzTraP2 26.3.1", "known_error": "In our tests on six undoped semimetals at 300 K, it had the wrong sign in four, and missed the measured coefficients by 9 to 177 μV/K. In later tests with the DFT code on ScAs and WSi₂, whose bands overlap by over 1 eV, it had the right signs, and missed their small coefficients by up to 7 μV/K. Our only test on a doped crystal whose bands overlap by over 0.1 eV in r²SCAN was Cu₃SbSe₄, which is really a semiconductor, and there it missed measured coefficients by up to 340 μV/K. Our checks add no k-points between the lines that a note describes, so a value can occasionally be off by several times what they show, above all where many bands cross near an edge, as in a supercell."}, "notes": ["Each mass is that of one parabolic band with as many electrons and the same conductivity or Seebeck coefficient. Those are of the electrons alone, and count the undoped crystal's own among them.", "The values without an axis are for grains of all orientations side by side.", "While one sign of carrier conducts, the coefficient depends on how the relaxation time changes with energy, and not on its length. The second set of values has scattering in proportion to the density of states, which in doped crystals missed measurements by more, nearly always falling short, and sometimes had the wrong sign. Among undoped semimetals it had the measured sign in CoSi, NbP, NbAs, TaAs and ScAs, but on r²SCAN's bands not in Fe₂VAl.", "Doping only moves the Fermi level in the static crystal's bands, which is crude at 10²¹ per cm³. Phonon drag and polarons are left out, and whether the crystal can be so doped or so heated isn't calculated."], "caution": "Some of these results are doubtful; see the notes after them.", "structure": {"cell": {"a": 3.867, "c": 30.38}, "sites": [["Ca", "6c", 0, 0, 0.0802], ["Si", "6c", 0, 0, 0.1824], ["Si", "6c", 0, 0, 0.3468]], "relaxed_in": "r²SCAN", "starting_structure": "a calculated one from the Materials Project"}, "values": {"net_doping_per_cm3": [1e+18, 1e+19, 1e+20, 1e+21], "seebeck_coefficient_microvolt_per_K": {"300 K": [-10, -10, -10, -7], "600 K": [-20, -20, -19, -15], "900 K": [-27, -27, -27, -23]}, "seebeck_coefficient_with_scattering_by_density_of_states_microvolt_per_K": {"300 K": [-10, -10, -10, -6], "600 K": [-17, -17, -16, -10], "900 K": [-16, -16, -16, -10]}, "seebeck_coefficient_by_axis_microvolt_per_K": {"a": {"300 K": [-16, -16, -16, -11], "600 K": [-32, -32, -31, -22], "900 K": [-44, -44, -43, -34]}, "c": {"300 K": [9, 9, 9, 10], "600 K": [18, 18, 18, 20], "900 K": [26, 26, 26, 26]}}, "conductivity_over_relaxation_time_1e18_per_ohm_m_s": {"300 K": [140, 140, 140, 170], "600 K": [140, 140, 140, 170], "900 K": [140, 140, 140, 160]}, "conductivity_over_relaxation_time_by_axis_1e18_per_ohm_m_s": {"a": {"300 K": [160, 160, 160, 210], "600 K": [160, 160, 160, 210], "900 K": [160, 160, 160, 210]}, "c": {"300 K": [100, 100, 99, 82], "600 K": [100, 100, 99, 83], "900 K": [100, 100, 99, 84]}}, "undoped_seebeck_coefficient_microvolt_per_K": {"300 K": -10, "600 K": -20, "900 K": -27}, "undoped_seebeck_coefficient_with_scattering_by_density_of_states_microvolt_per_K": {"300 K": -10, "600 K": -17, "900 K": -16}, "undoped_seebeck_coefficient_by_axis_microvolt_per_K": {"a": {"300 K": -16, "600 K": -32, "900 K": -44}, "c": {"300 K": 9, "600 K": 18, "900 K": 26}}, "undoped_conductivity_over_relaxation_time_1e18_per_ohm_m_s": {"300 K": 140, "600 K": 140, "900 K": 140}, "undoped_conductivity_over_relaxation_time_by_axis_1e18_per_ohm_m_s": {"a": {"300 K": 160, "600 K": 160, "900 K": 160}, "c": {"300 K": 100, "600 K": 100, "900 K": 100}}, "undoped_carriers_of_each_sign_per_cm3": {"300 K": 1e+21, "600 K": 1e+21, "900 K": 1.1e+21}, "fermi_level_above_the_conduction_band_bottom_eV": {"300 K": [0.3, 0.3, 0.31, 0.45], "600 K": [0.3, 0.3, 0.31, 0.45], "900 K": [0.3, 0.3, 0.31, 0.44]}, "conductivity_mass_in_electron_masses": {"300 K": [0.37, 0.37, 0.37, 0.41], "600 K": [0.37, 0.37, 0.38, 0.42], "900 K": [0.39, 0.39, 0.39, 0.43]}, "seebeck_mass_in_electron_masses": {"300 K": [0.9, 0.89, 0.88, 0.73], "600 K": [0.9, 0.9, 0.88, 0.75], "900 K": [0.89, 0.89, 0.88, 0.8]}, "highest_power_factor_over_relaxation_time_1e10_W_per_m_K2_s": {"300 K": null, "600 K": 5.5, "900 K": null}, "doping_at_that_power_factor_per_cm3": {"300 K": null, "600 K": 1e+17, "900 K": null}, "seebeck_coefficient_at_that_power_factor_microvolt_per_K": {"300 K": null, "600 K": -20, "900 K": null}, "overlap_of_these_bands_eV": 1.33}, "ground_state": {"method": "r²SCAN", "program": "dft", "energy_above_hull_meV_per_atom": 0, "magnetic_order": "none"}, "notes_on_the_results": {"notes": ["The undoped crystal's own electrons and holes change the coefficient by 10 μV/K or more up to 10²¹ per cm³ at 300 K, up to 10²¹ at 600 K and up to 10²¹ at 900 K, and the second set's often at heavier doping and lower temperature too. Those values hang on the overlap, and on giving electrons and holes the same relaxation time. r²SCAN can close a real gap. HSE06 gives these bands no gap.", "The bands have an overlap of 1.33 eV, against an overlap of 1.23 eV without spin–orbit coupling. A narrow gap or an overlap can change much with the method, and these results with it.", "Within 0.3 eV of their bottom, the conduction bands have minima at the zone-boundary point k = (0, 0.5, 1) (3 valleys). Here k is in the reciprocal axes of the conventional cell. Valleys with a barrier of under 15 meV between them count as one. Where two bands cross, the interpolation can make the crossing look like a valley.", "The sums count the calculated bands' states within 1.2 eV of the band edges, with BoltzTraP2's limit on the Fermi function's argument (fd._FD_XMAX) set to 60. For the second set, our script finds the mean squared velocity at each energy in bins of 0.005 meV, on up to eight randomly shifted k-meshes.", "BoltzTraP2 interpolated the bands from 3,018 k-points that symmetry leaves distinct, and misses further points in and around the overlap by about 1 meV. The crystal's lattice planes lie up to 10.1 Å apart, so each k-point near a band edge was put on a line of 12 across the zone, at right angles to those planes. As a check, the sums were repeated with lines of half as many, and with a Fourier series that is smoother from one line to the next, and on a coarser mesh of the interpolated bands, each time with other random shifts. That changes the given tables of Seebeck coefficients and conductivities by 4% or less, with a coefficient's size taken as at least 86 μV/K and at most 500. Any that it changes by over 5%, or doesn't give, is null, as is an axis's coefficient wherever its conductivity is. So is any mass or power factor that rests on one, or itself changes by over 10%, or whose best doping isn't settled.", "If the real crystal has a gap, even HSE06 may leave it too narrow or closed, since the structure was relaxed without one, which can move the bonds that set it.", "The undoped values hang on the overlap, and the coefficient above all on the assumption that electrons and holes have the same relaxation time.", "The highest power factor is sought among the dopings of 10¹⁷ to 10²¹ per cm³ that give the coefficient the carriers' own sign, and leave the Fermi level within 0.5 eV of the overlap. At 600 K it is still rising at one of those limits. At 600 K its coefficient is under 100 μV/K in size, so the carriers' own conduction of heat would leave a poor thermoelectric."]}, "run_times": {"this_property": ["r²SCAN+SOC single point with band energies, 4 runs (6 atoms, 432 k-points): from 13 s (bands at 49 k-points) to 20 s (bands at 268 k-points) on 16 vCPUs (Intel Xeon), summing to 63 s.", "r²SCAN+SOC single point with band energies, 9 runs (6 atoms, 432 k-points): from 52 s to 2.2 min (both of those: bands at 244 k-points) on 4 vCPUs (Intel Xeon), summing to 16 min.", "BoltzTraP2, band interpolation and Boltzmann transport, 3 runs (6 atoms, 10 bands): from 3.2 min (2,582 irreducible k-points) to 4.5 min (3,018 irreducible k-points) on 16 vCPUs, summing to 11 min.", "BoltzTraP2, band interpolation and Boltzmann transport (6 atoms, 10 bands, 3,018 irreducible k-points): 1.7 min on 4 vCPUs (AMD EPYC).", "BoltzTraP2, band interpolation and search for valleys (6 atoms, 10 bands, 830 irreducible k-points): 32 s on 4 vCPUs (AMD EPYC).", "Together these used 4.5 vCPU-hours."]}}